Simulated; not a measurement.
{"formula": "ScAl2Sn", "space_group": "I4/mmm", "property": "orbital make-up of the electronic states", "method": {"name": "r²SCAN, with Löwdin's projections of the states", "program": "our DFT code", "known_error": "In our tests on 61 crystals, our DFT code and VASP agreed within 0.05 eV on a centre and 1 point on a share nine times in ten, but another choice of orbitals often changes a share by 10 to 60% of itself, and typically moves a centre by 0.1 eV, or by 0.3 for an early metal's d and 0.7 for a metal's p."}, "notes": ["Our DFT code projects the states on free atoms' orbitals, made orthogonal by Löwdin's method, and our own script averages over energy, so counts and shares are approximate.", "A shell's centre is the mean energy of the middle 80% of its filled states, over all its element's atoms, and its marks are the means around their 10% and 90% points. Its count includes its share of the bonds, so a formally empty shell has one too.", "Energies are from the Fermi level, and states are counted down to −17 eV. A shell may have gaps between its marks, so its centre is a mean and needn't be a level. Weight in a distant band can pull a mark far out, and the centre too.", "Densities of states are of both spins, and are converged to about 5%, except beside narrow peaks and in dips. Those at the Fermi level are averaged over about 0.1 eV, so beside a steep edge they take in its tail.", "The rest of the states lies in shells that aren't named, such as most elements' outer s, or in no orbital, as between the atoms. Most metals' empty p shells aren't projected on, so their neighbours' counts and shares take in part of that weight.", "The d shell of Sc is wide enough to take in part of the neighbours' states, so its weight in the filled states and at the Fermi level can be too high.", "These states are calculated without spin–orbit coupling, which would split Sn 5p.", "The remaining notes are on the crystal's structure and ground state.", "r²SCAN puts grey tin, the reference for Sn, about 0.1 eV per atom too far below white tin, the metal (against the real difference in Mehl et al., arXiv:2010.07168). So a metal's formation energy can be about 0.1 eV too high for each Sn atom, as our fit to measured intermetallics also finds, with a wide scatter. That changes its energy above the hull only where elemental Sn is a competing phase."], "values": {"filled_shells": {"Sc 3d": {"electrons_per_atom": 2.2, "centre_eV": -1.82, "lower_mark_eV": -5.6, "upper_mark_eV": -0.3}, "Al 3p": {"electrons_per_atom": 2.2, "centre_eV": -3.4, "lower_mark_eV": -8.4, "upper_mark_eV": -0.7}, "Sn 5s": {"electrons_per_atom": 1.4, "centre_eV": -7.33, "lower_mark_eV": -9.9, "upper_mark_eV": -2.3}, "Sn 5p": {"electrons_per_atom": 2.6, "centre_eV": -3.52, "lower_mark_eV": -6.8, "upper_mark_eV": -1.1}}, "states_at_the_fermi_level_per_eV_per_atom": 0.31, "mean_states_per_eV_per_atom_in_ranges_from_the_fermi_level": {"−1.5 to 0 eV": 0.49, "−0.3 to 0 eV": 0.42, "0 to 0.3 eV": 0.27, "0 to 1.5 eV": 0.41}, "shares_at_the_fermi_level_percent": {"Sc 3d": 46, "Al 3p": 30, "Sn 5p": 12, "Sn 5s": 2, "the rest": 9}, "states_at_the_fermi_level_per_eV_per_atom_of_its_element": {"Sc 3d": 0.58, "Al 3p": 0.19, "Sn 5s": 0.031, "Sn 5p": 0.15}}, "structure": {"cell": {"a": 4.066, "c": 9.35}, "sites": [["Sc", "2a", 0, 0, 0], ["Al", "4d", 0, 0.5, 0.25], ["Sn", "2b", 0, 0, 0.5]], "relaxed_in": "r²SCAN", "starting_structure": "a calculated one from the Alexandria database"}, "ground_state": {"method": "r²SCAN", "program": "our DFT code", "energy_above_hull_meV_per_atom": 96, "magnetic_order": "none"}, "notes_on_the_results": {"notes": ["Within 1.5 eV of the Fermi level the density of states, per eV and atom and averaged over about 0.1 eV, is highest (0.66) at +1.25 eV. Within 1.5 eV of the Fermi level it is lowest (0.25) at +0.30 eV."]}, "run_times": {"this_property": ["Our DFT code, r²SCAN single point with density of states (4 atoms, 10×10×10 k-mesh, 18×18×18 k-mesh for the density of states): 25 s on 4 vCPUs (Intel Xeon)."]}}